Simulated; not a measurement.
{"formula": "CaZnGe", "space_group": "P-6m2", "property": "surface energy and work function", "of": {"face": "(1 0 -1 0)", "terminations": ["3 Ca, with ZnGe2 at 1.22 Å beneath it as cut", "Zn2Ge, with ZnGe2 at 1.22 Å beneath it as cut"]}, "method": {"name": "r²SCAN on a slab", "program": "dft", "known_error": "In our r²SCAN tests, work functions were 0.2 eV too low on average and up to 0.7 (37 faces of 16 crystals), and five elements' mean surface energies within 21% of measurement; compounds' are untested."}, "notes": ["The surface stress is rough: in our test on one face of a metal, it went from 0.8 to 1.9 N/m with the mesh and the thickness.", "The cut breaks 18.6 Ca–Zn (3.22 to 3.24 Å), 14.9 Ca–Ge (3.20 to 3.27 Å) and 5.6 Zn–Ge (2.44 Å) bonds per nm², for the two new faces together.", "The slab's two sides differ, so its energy and stress are their means, and any pair of numbers is in the order of the terminations.", "The slab is bare and stoichiometric. A learned potential (PET-OMat) chose its cut and starting positions, from which r²SCAN relaxed it, with its middle held. A reconstruction may have been missed, and no other thickness was tried."], "caution": "Some of these results are doubtful; see the notes after them.", "structure": {"cell": {"a": 4.229, "c": 12.68}, "sites": [["Ca", "1a", 0, 0, 0], ["Ca", "2g", 0, 0, 0.3347], ["Zn", "1d", "1/3", "2/3", 0.5], ["Zn", "2i", "2/3", "1/3", 0.1663], ["Ge", "1f", "2/3", "1/3", 0.5], ["Ge", "2h", "1/3", "2/3", 0.1718]], "relaxed_in": "r²SCAN", "starting_structure": "a calculated one from the Open Quantum Materials Database", "slab": {"atoms": 27, "thickness_A": 11.0, "surface_cell": {"a": 4.23, "b": 12.68, "gamma": 90.0}}}, "values": {"mean_surface_energy_J_per_m2": 1.21, "work_function_eV": [2.54, 4.36], "mean_tensile_surface_stress_averaged_over_directions_N_per_m": 1.4, "outer_atoms_move_out_from_slab_middle_A": [{"Ca": -0.24}, {"Zn": -0.04, "Ge": -0.01}]}, "ground_state": {"method": "r²SCAN", "program": "dft", "energy_above_hull_meV_per_atom": 19, "magnetic_order": "none"}, "notes_on_the_results": {"notes": ["Relaxing moves Zn atoms by up to 1.5 Å, so the values are of a face that has rearranged, and may no longer end as it was cut.", "Another cut of this face gives 1.22 J/m², as the mean of its two sides.", "The remaining notes are on the crystal's structure and ground state.", "The crystal lies 19 meV per atom above another structure of this formula, one from the Materials Project in space group P6_3/mmc."]}, "run_times": {"this_property": ["The learned potential PET-OMat, first guess at the structure, which DFT may not use (9 atoms): 7 s on 4 vCPUs (AMD EPYC).", "The learned potential PET-OMat, screening and relaxations of candidate slabs, 3 runs (at most 112 atoms): from 65 s (1 face) to 6.0 min (13 faces) on 16 vCPUs (AMD EPYC), summing to 8.8 min.", "r²SCAN relaxation in a fixed cell, 6 runs (cell with vacuum): from 11 s (9 atoms, 81 k-points, 5 steps) to 4.6 min (54 atoms, 18 k-points, 6 steps) on 16 vCPUs, summing to 7.9 min.", "r²SCAN single point, 4 runs (9 atoms): from 23 s (169 k-points, cell with vacuum) to 3.5 min (1,235 k-points) on 4 vCPUs (Intel Xeon), summing to 6.3 min.", "r²SCAN single point, 7 runs: from 30 s (18 atoms, 624 k-points) to 2.4 min (18 atoms, 702 k-points) on 16 vCPUs, summing to 8.1 min.", "Together these used 7.0 vCPU-hours.", "These runs were for 6 cuts of its faces together."]}}